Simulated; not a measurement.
{"formula": "SrCa3Si2", "space_group": "Pmc2_1", "property": "large polarons", "method": {"name": "r²SCAN, by Fröhlich's model and Feynman's solution of it, from the band masses, the Born charges and the vibrations at Γ", "program": "dft", "known_error": "In our tests on six simple semiconductors and halides, the electrons' coupling lay within 20% of the value that follows from measurements in five (listed by Devreese, arXiv:cond-mat/0004497) and was half of it in CuCl (whose measured phonon we took from memory), and holes, edges of d or f bands and compounds of Pb, Bi or Po weren't tested."}, "notes": ["Masses are in electron masses, at the polar phonons' energy from each band edge, and α is the Fröhlich coupling. The model leaves out short-range forces, which can trap a carrier whatever its α."], "caution": "Some of these results are doubtful; see the notes after them.", "structure": {"cell": {"a": 4.876, "b": 9.045, "c": 7.881}, "sites": [["Sr", "2a", 0, 0.0704, 0], ["Ca", "2a", 0, 0.3294, 0.3695], ["Ca", "2b", 0.5, 0.1801, 0.6691], ["Ca", "2b", 0.5, 0.4265, 0.043], ["Si", "2a", 0, 0.357, 0.7565], ["Si", "2b", 0.5, 0.1485, 0.28]], "relaxed_in": "r²SCAN", "starting_structure": "a calculated one from the Alexandria database"}, "values": {"electron_frohlich_coupling": 0.507, "electron_polaron_binding_meV": 15, "electron_polaron_mass_m_e": 0.29, "hole_frohlich_coupling": 0.854, "hole_polaron_binding_meV": 25, "hole_polaron_mass_m_e": 0.76, "mean_longitudinal_polar_phonon_meV": 29}, "ground_state": {"method": "r²SCAN", "program": "dft", "energy_above_hull_meV_per_atom": 6, "magnetic_order": "none"}, "notes_on_the_results": {"notes": ["ε∞ is 12.37 and ε₀ is 25.4, and 1/ε∞ − 1/ε₀, as a mean over directions, is 0.0414. The longitudinal polar modes that screen most lie between 18 and 36 meV.", "Electrons, at Γ: the conductivity mass is 0.26, and α uses ⟨√m⟩² = 0.32. Summed over the polar modes, α is 0.51, and with a mean phonon of 29 meV the length √(ħ/2mω) is 20.1 Å. The polaron is bound by 15.0 meV, and its mass is 0.29. With the band's anisotropy, the coupling is taken to add to the polaron's mass as α = 0.65 would in a round band. By direction and band, the masses run from about 0.12 to 0.68 or more, so one mass stands for them only roughly.", "Holes, at Γ: the conductivity mass is 0.58, and α uses ⟨√m⟩² = 0.90. Summed over the polar modes, α is 0.85, and with a mean phonon of 29 meV the length √(ħ/2mω) is 12.0 Å. The polaron is bound by 25.4 meV, and its mass is 0.76. With the band's anisotropy, the coupling is taken to add to the polaron's mass as α = 1.43 would in a round band. By direction and band, the masses run from about 0.19 to 2.8 or more, so one mass stands for them only roughly.", "With so narrow a calculated gap, ε∞ and a light band's mass can be far off, and the polarons' values with them.", "The remaining notes are on the crystal's structure and ground state.", "At its size, the gap in r²SCAN is typically 20 to 40% too narrow, by our tests, and can be under half the real one."]}, "run_times": {"this_property": ["r²SCAN DFPT Γ-point phonons, permittivity and Born charges with their ground state (12 atoms, 120 k-points, further k-points of its own for the field's response): 2.4 min on 16 vCPUs (AMD EPYC).", "r²SCAN single point with band energies (12 atoms, 72 k-points, bands at 56 k-points): 13 s on 16 vCPUs (AMD EPYC).", "Together these used 42 vCPU-minutes."]}}